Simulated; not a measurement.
{"formula": "CaY2F8", "space_group": "P4/mmm", "property": "spin–orbit splittings at the band edges", "method": {"name": "r²SCAN with spin–orbit coupling", "program": "dft", "known_error": "In our tests on 11 semiconductors with no atom heavier than tellurium, r²SCAN's split-off energies were typically 5% under the measured ones (in Carrier and Wei, arXiv:cond-mat/0403409), while its gaps are usually too narrow, and its spin splittings have had only one test against measurement (Sakano et al., arXiv:1205.3005)."}, "notes": ["The bands, and so the gap, were made self-consistent with spin–orbit coupling, with no atom moved.", "The crystal has an inversion, which with time reversal keeps every level twofold, so no band's spins are split.", "The remaining notes are on the crystal's structure and ground state.", "The gap of a halide in r²SCAN is typically 25 to 35% too narrow, by our tests."], "caution": "The crystal's structure or ground state is in some doubt; see the notes after the results.", "structure": {"cell": {"a": 5.368, "c": 5.488}, "sites": [["Ca", "1a", 0, 0, 0], ["Y", "2e", 0, 0.5, 0.5], ["F", "8r", 0.2415, 0.2415, 0.27]], "relaxed_in": "r²SCAN", "starting_structure": "a calculated one from the Alexandria database"}, "values": {"r²SCAN_gap_without_the_coupling_eV": 7.63, "r²SCAN_gap_with_the_coupling_eV": 7.64, "valence_top_at": "Γ", "conduction_bottom_at": "Γ", "valence_spin_splitting_meV": 0, "valence_spin_splitting_coefficient_α_eV_Å": 0, "conduction_spin_splitting_meV": 0, "conduction_spin_splitting_coefficient_α_eV_Å": 0}, "ground_state": {"method": "r²SCAN", "program": "dft", "energy_above_hull_meV_per_atom": 80, "magnetic_order": "none"}, "notes_on_the_results": {"notes": ["Without the coupling, neither edge is a threefold level that lies clear of the other bands, so no split-off energy is given.", "The remaining notes are on the crystal's structure and ground state.", "Another structure of this formula, one built by analogy with a form of BaY₂F₈, in space group C2/m, lies 16 meV per atom below the crystal."]}, "run_times": {"this_property": ["r²SCAN+SOC single point with band energies (11 atoms, 54 k-points, with a search for the band edges over many further k-points): 6 s on 16 vCPUs (Intel Xeon)."]}}